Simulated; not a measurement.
{"formula": "V5W11", "space_group": "P4/mmm", "property": "orbital make-up of the electronic states", "method": {"name": "r²SCAN, with Löwdin's projections of the states", "program": "our DFT code", "known_error": "In our tests on 61 crystals, our DFT code and VASP agreed within 0.05 eV on a centre and 1 point on a share nine times in ten, but another choice of orbitals often changes a share by 10 to 60% of itself, and typically moves a centre by 0.1 eV, or by 0.3 for an early metal's d and 0.7 for a metal's p."}, "notes": ["Our DFT code projects the states on free atoms' orbitals, made orthogonal by Löwdin's method, and our own script averages over energy, so counts and shares are approximate.", "A shell's centre is the mean energy of the middle 80% of its filled states, over all its element's atoms, and its marks are the means around their 10% and 90% points. Its count includes its share of the bonds, so a formally empty shell has one too.", "Energies are from the Fermi level, and states are counted down to −17 eV. A shell may have gaps between its marks, so its centre is a mean and needn't be a level. Weight in a distant band can pull a mark far out, and the centre too.", "Densities of states are of both spins, and are converged to about 5%, except beside narrow peaks and in dips. Those at the Fermi level are averaged over about 0.1 eV, so beside a steep edge they take in its tail.", "The rest of the states lies in shells that aren't named, such as most elements' outer s, or in no orbital, as between the atoms. Most metals' empty p shells aren't projected on, so their neighbours' counts and shares take in part of that weight.", "These states are calculated without spin–orbit coupling, which would split W 5d."], "structure": {"cell": {"a": 6.215, "c": 6.222}, "sites": [["V", "1a", 0, 0, 0], ["V", "2e", 0, 0.5, 0.5], ["V", "2f", 0, 0.5, 0], ["W", "1b", 0, 0, 0.5], ["W", "1c", 0.5, 0.5, 0], ["W", "1d", 0.5, 0.5, 0.5], ["W", "8r", 0.2486, 0.2486, 0.2484]], "relaxed_in": "r²SCAN", "starting_structure": "a calculated one from the Open Quantum Materials Database"}, "values": {"filled_shells": {"V 3d": {"electrons_per_atom": 3.9, "centre_eV": -1.68, "lower_mark_eV": -3.9, "upper_mark_eV": -0.5}, "W 5d": {"electrons_per_atom": 5.0, "centre_eV": -2.56, "lower_mark_eV": -4.7, "upper_mark_eV": -0.8}}, "states_at_the_fermi_level_per_eV_per_atom": 0.41, "mean_states_per_eV_per_atom_in_ranges_from_the_fermi_level": {"−1.5 to 0 eV": 1.15, "−0.3 to 0 eV": 0.54, "0 to 0.3 eV": 0.36, "0 to 1.5 eV": 0.5}, "shares_at_the_fermi_level_percent": {"W 5d": 45, "V 3d": 33, "the rest": 23}, "states_at_the_fermi_level_per_eV_per_atom_of_its_element": {"V 3d": 0.43, "W 5d": 0.27}}, "ground_state": {"method": "r²SCAN", "program": "our DFT code", "energy_above_hull_meV_per_atom": 9, "magnetic_order": "none"}, "notes_on_the_results": {"notes": ["Within 1.5 eV of the Fermi level the density of states, per eV and atom and averaged over about 0.1 eV, is highest (1.51) at −0.80 eV. It stays above half of that from −2.88 to −0.28 eV, which reaches beyond those 1.5 eV. Within 1.5 eV of the Fermi level it is lowest (0.34) at +0.25 eV."]}, "run_times": {"this_property": ["Our DFT code, r²SCAN single point with density of states (16 atoms, 6×6×6 k-mesh, 11×11×11 k-mesh for the density of states): 32 s on 16 vCPUs (AMD EPYC)."]}}